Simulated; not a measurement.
{"formula": "RbK2GdV2O8", "space_group": "P-3m1", "property": "Bader charges", "method": {"name": "r²SCAN, with Bader's analysis of the density", "program": "our DFT code", "known_error": "In our tests on over 100 crystals, our DFT code's and VASP's mean charges of an element differed by 0.01 e in the median, and by about 0.3 e at most, in perchlorates, where our DFT code's match a calculation with all the electrons."}, "notes": ["Sites are numbered by element in the order of the structure's list, and are given only where an element's atoms differ by 0.05 e or more.", "A Bader charge is not an oxidation state: in a salt it's usually smaller, and in an alloy it also counts how the atoms share the space.", "Our own script averages the atoms' charges, and gives any maximum of the density on a bond between two like atoms of a non-metal or metalloid to those atoms.", "The remaining notes are on the crystal's structure and ground state.", "In a wide-gap oxide of Ti, V, Nb, Ta, Mo or W, the gap in r²SCAN is typically 0 to 15% below the measured edge of absorption, by our tests.", "r²SCAN can choose the wrong magnetic order, or give one to a crystal that really has none."], "caution": "The crystal's structure or ground state is in some doubt; see the notes after the results.", "structure": {"cell": {"a": 5.979, "c": 7.655}, "sites": [["Rb", "1a", 0, 0, 0], ["K", "2d", "1/3", "2/3", 0.3111], ["Gd", "1b", 0, 0, 0.5], ["V", "2d", "1/3", "2/3", 0.7579], ["O", "2d", "1/3", "2/3", 0.9732], ["O", "6i", 0.1767, 0.8233, 0.6778]], "relaxed_in": "r²SCAN", "starting_structure": "a measured one from the Crystallography Open Database"}, "values": {"mean_charges_e": {"Rb": 0.89, "K": 0.86, "Gd": 2.21, "V": 2.24, "O": -1.16}, "charges_of_unlike_sites_e": {"O1": -1.03, "O2": -1.21}, "mean_basin_volumes_Å3": {"Rb": 26.6, "K": 19.3, "Gd": 14.5, "V": 7.6, "O": 17.8}}, "ground_state": {"method": "r²SCAN", "program": "our DFT code", "energy_above_hull_meV_per_atom": 2, "magnetic_order": "ferromagnetic", "kind_of_order_is_decided_in_this_method": false}, "notes_on_the_results": {"notes": ["The remaining notes are on the crystal's structure and ground state.", "The magnetic order is undecided, since the lowest states are too close to rank with confidence.", "The gap depends on the order: in r²SCAN and on the same k-points, another state, with opposed spins and no net moment, has a gap that is 0.05 eV wider."]}, "run_times": {"this_property": ["Our DFT code, r²SCAN single point with Bader charges (14 atoms, 288 k-points, spin-polarised): 28 s on 16 vCPUs (AMD EPYC)."]}}